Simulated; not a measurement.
{"formula": "Ca4O(PO4)2", "space_group": "P2_1", "property": "large polarons", "method": {"name": "r²SCAN, by Fröhlich's model and Feynman's solution of it, from the band masses, the Born charges and the vibrations at Γ", "program": "dft", "known_error": "In our tests on six simple semiconductors and halides, the electrons' coupling lay within 20% of the value that follows from measurements in five (listed by Devreese, arXiv:cond-mat/0004497) and was half of it in CuCl (whose measured phonon we took from memory), and holes, edges of d or f bands and compounds of Pb, Bi or Po weren't tested."}, "notes": ["Masses are in electron masses, at the polar phonons' energy from each band edge, and α is the Fröhlich coupling. The model leaves out short-range forces, which can trap a carrier whatever its α.", "Here k is in the reciprocal vectors of the cell that is given.", "The remaining notes are on the crystal's structure and ground state.", "The gap in r²SCAN is typically 20 to 30% too narrow, by our tests."], "structure": {"cell": {"a": 6.999, "b": 11.944, "c": 9.432, "beta": 90.85}, "sites": [["Ca", "2a", 0.0133, 0, 0.3628], ["Ca", "2a", 0.0324, 0.7748, 0.8935], ["Ca", "2a", 0.2301, 0.2348, 0.4683], ["Ca", "2a", 0.248, 0.5098, 0.0127], ["Ca", "2a", 0.2583, 0.0395, 0.7436], ["Ca", "2a", 0.2708, 0.7312, 0.2526], ["Ca", "2a", 0.4675, 0.2297, 0.1027], ["Ca", "2a", 0.4867, 0.9848, 0.4127], ["P", "2a", 0.2319, 0.3229, 0.7852], ["P", "2a", 0.239, 0.008, 0.0895], ["P", "2a", 0.2368, 0.4726, 0.3198], ["P", "2a", 0.2904, 0.7571, 0.6248], ["O", "2a", 0.0425, 0.2985, 0.7064], ["O", "2a", 0.0797, 0.5491, 0.2612], ["O", "2a", 0.0825, 0.958, 0.9929], ["O", "2a", 0.096, 0.6955, 0.6263], ["O", "2a", 0.1653, 0.1172, 0.1596], ["O", "2a", 0.2089, 0.4347, 0.4745], ["O", "2a", 0.2288, 0.2952, 0.9446], ["O", "2a", 0.2309, 0.0592, 0.5099], ["O", "2a", 0.2476, 0.3655, 0.227], ["O", "2a", 0.2645, 0.6932, 0.0156], ["O", "2a", 0.2705, 0.4509, 0.774], ["O", "2a", 0.2901, 0.9293, 0.2137], ["O", "2a", 0.2891, 0.8419, 0.75], ["O", "2a", 0.3276, 0.8143, 0.4835], ["O", "2a", 0.3851, 0.2528, 0.7113], ["O", "2a", 0.4137, 0.0373, -0.0014], ["O", "2a", 0.4218, 0.5406, 0.314], ["O", "2a", 0.4585, 0.6748, 0.6578]], "relaxed_in": "r²SCAN", "starting_structure": "a measured one from the Crystallography Open Database"}, "values": {"electron_frohlich_coupling": 3.31, "electron_polaron_binding_meV": 183, "electron_polaron_mass_m_e": 1.1, "hole_frohlich_coupling": null, "hole_polaron_binding_meV": null, "hole_polaron_mass_m_e": null, "mean_longitudinal_polar_phonon_meV": 53}, "ground_state": {"method": "r²SCAN", "program": "dft", "energy_above_hull_meV_per_atom": 0, "magnetic_order": "none"}, "notes_on_the_results": {"notes": ["ε∞ is 2.82 and ε₀ is 10.4, and 1/ε∞ − 1/ε₀, as a mean over directions, is 0.259. The longitudinal polar modes that screen most lie between 21 and 139 meV. One mean stands for them only roughly.", "Electrons, at Γ: the conductivity mass is 0.56, and α uses ⟨√m⟩² = 0.56. Summed over the polar modes, α is 3.31, and with a mean phonon of 53 meV the length √(ħ/2mω) is 11.4 Å. The polaron is bound by 183 meV, and its mass is 1.1.", "Holes, at the zone-boundary point k = (0, 0, 0.5): their bands are flat in some direction, so they have no mass, and the model doesn't apply."]}, "run_times": {"this_property": ["r²SCAN DFPT Γ-point phonons, permittivity and Born charges with their ground state (60 atoms, 12 k-points, further k-points of its own for the field's response): 6.9 min on 16 vCPUs (AMD EPYC).", "r²SCAN single point with band energies, 2 runs (60 atoms, 12 k-points, bands at 105 k-points): 93 to 99 s each on 16 vCPUs (AMD EPYC).", "Together these used 2.7 vCPU-hours."]}}